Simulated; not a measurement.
{"formula": "Ra4SbBr4", "space_group": "C2/m", "property": "optical response and colour of a metal", "method": {"name": "r²SCAN+rVV10", "program": "dft", "known_error": "In our tests on 21 metals, its reflectance near 633 nm missed the measured one by 4 percentage points in the median, but by 19 to 28 in copper, TiN and AuAl₂, and in an earlier test by 38 in VN."}, "notes": ["The spectrum is that of independent particles, without local fields or spin–orbit coupling. The free electrons' damping isn't calculated, but taken as 0.1 eV. The transitions between bands are smeared by 0.1 eV, and their lifetimes, which would smooth peaks and dips, are left out.", "A reflectance is a flat surface's at normal incidence, and the colour is that of its mirror reflection in daylight. They and ε are means over polarisations. The film is free-standing and has that mean ε, and the sunlight is AM1.5G. The sphere is far smaller than the wavelength, and a value for a range is a mean over photon energy.", "The lowest plasmon is taken as the first energy at which ε₁ rises through zero with an ε₂ under 2, or under 5 if that zero is sharp. The strongest peak of energy loss can lie far higher.", "The remaining notes are on the crystal's structure and ground state.", "Nearly all the compounds of Ra from which the hull is built are copies of like elements' compounds, so a missing competing phase is likelier than usual."], "values": {"unscreened_plasma_energy_of_free_electrons_eV": 1.72, "least_unscreened_plasma_energy_over_polarisations_eV": 1.0, "polarisation_of_plasmon_and_onset": "in the direction in which the crystal conducts best", "lowest_plasmon_eV": 1.16, "interband_onset_eV": null, "width_of_clear_window_above_plasmon_eV": 0.79, "reflectance_percent": {"450 nm": 14, "550 nm": 15, "633 nm": 11, "650 nm": 11}, "permittivity_at_633_nm": {"ε1": 3.8, "ε2": 0.99}, "interband_ε2": {"0.5 eV": 2.5, "0.75 eV": 2.3, "1 eV": 1.8, "1.25 eV": 2.2, "1.5 eV": 1.3, "2 eV": 0.98, "3 eV": 2.9, "5 eV": 2.5}, "colour_CIELAB": {"L*": 45, "a*": -8, "b*": -2, "C*": 8}, "sunlight_absorbed_by_an_opaque_piece_percent": 81, "daylight_through_a_10_nm_film_percent": 82, "width_of_hyperbolic_range_eV": 0.23, "absorption_of_a_small_sphere_in_water_um2_per_um3": {"400 to 700 nm": 8.7, "700 to 1350 nm": 8.4}, "mean_interband_ε2_from_800_to_2500_nm": 2.0}, "structure": {"cell": {"a": 15.51, "b": 5.037, "c": 12.561, "beta": 122.14}, "sites": [["Ra", "4i", 0.2145, 0, 0.2983], ["Ra", "4i", 0.4001, 0, 0.0939], ["Sb", "2a", 0, 0, 0], ["Br", "4i", 0.1846, 0, 0.7844], ["Br", "4i", 0.3816, 0, 0.6152]], "relaxed_in": "r²SCAN+rVV10", "starting_structure": "a guess, made by putting other elements into another crystal's structure, with its cell estimated from like compounds, by learned potentials and a fit to DFT's volumes"}, "ground_state": {"method": "r²SCAN+rVV10", "program": "dft", "energy_above_hull_meV_per_atom": 100, "magnetic_order": "none"}, "notes_on_the_results": {"notes": ["The free electrons' plasma energy is 1.72 eV (2.3 along b, 1.6 along a and 1.0 perpendicular to the ab plane). The plasmon is given for light polarised in the direction in which the crystal conducts best. With the transitions between bands, the lowest plasmon lies at 1.16 eV, where that polarisation's ε₁ rises through zero and ε₂, with the free electrons' part, is 1.1.", "Up to 8 eV, the mean ε₂ of the transitions between bands has local peaks of 2.8 at 3.2 eV and 3.6 at 6.4 eV. For light polarised in the direction in which the crystal conducts best, the ε₂ of the transitions between bands is already over 1 at 0.3 eV, the lowest energy that is looked at, so no onset is given. But it falls under 1 higher up. Counting only energies below 5 eV, it stays there longest from 1.00 eV, and that stretch ends at 1.94 eV. It stays under 1 from the plasmon up to 1.94 eV, which is a clear window of 0.79 eV.", "At 633 nm, depending on the polarisation, the reflectance runs from 10 to 12%, a contrast of 2 points.", "Between 0.5 and 5 eV, a small sphere of it in water absorbs with its most prominent peak at 0.78 eV, where its cross-section for each volume is 26 μm² per μm³ and ε is −3.0 + 1.9i for the polarisation that absorbs most. The sphere's plasmon needs ε₁ near −3.5 and a small ε₂.", "From 0.49 eV to 0.72 eV the crystal is hyperbolic: ε₁ is negative for one polarisation and positive for another, and in both larger in size than ε₂. The loss matters least at 0.56 eV, where ε is −13 + 3.7i at 9° from a and 4.4 + 3.5i nearly perpendicular to the ab plane. Its lower end is set by the positive ε₁, and just beyond it ε is 3.0 + 3.1i nearly perpendicular to the ab plane. Its upper end is set by the positive ε₁, and just beyond it ε is 4.4 + 4.5i at 18° from c."]}, "run_times": {"this_property": ["r²SCAN+rVV10 single point with independent-particle optics (9 atoms, 160 k-points, 127 empty bands, k·p interpolation between the k-points): 2.3 h on 16 vCPUs (Intel Xeon)."]}}